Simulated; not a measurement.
{"formula": "Y3Rh2Ir", "space_group": "P-3m1", "property": "Mössbauer parameters", "of": {"nucleus": "193Ir"}, "method": {"name": "r²SCAN", "program": "dft", "known_error": "These runs use's own PAW data, which differ from the ground state's."}, "notes": ["Spin–orbit coupling is left out, which can move the gradients at and beside Ir. In our tests it moved some heavy elements' by next to nothing, and Bi's in Bi₂Se₃ by over half."], "structure": {"cell": {"a": 4.829, "c": 11.836}, "sites": [["Y", "2c", 0, 0, 0.2492], ["Y", "2d", "1/3", "2/3", 0.0834], ["Y", "2d", "1/3", "2/3", 0.5841], ["Rh", "1a", 0, 0, 0], ["Rh", "1b", 0, 0, 0.5], ["Rh", "2d", "1/3", "2/3", 0.335], ["Ir", "2d", "1/3", "2/3", 0.8333]], "relaxed_in": "r²SCAN", "starting_structure": "a calculated one from the Alexandria database"}, "values": {"sites": {"Ir": {"isomer_shift_mm_per_s": 1.78, "quadrupole_splitting_mm_per_s": 0.07, "Vzz_1e21_V_per_m2": 0.44, "asymmetry": 0, "Vzz_axis": "along c (towards a neighbouring Y)"}}}, "ground_state": {"method": "r²SCAN", "program": "dft", "energy_above_hull_meV_per_atom": 0, "magnetic_order": "none"}, "notes_on_the_results": {"notes": ["The parameters are for atoms at rest. Velocities are for the γ ray of 73 keV. The splitting has the sign of eQVzz, for the ground level's tabulated quadrupole moment Q of +751 mb (Stone, IAEA, INDC(NDS)-0833, 2021).", "At Ir, a coarser mesh of k-points changes the quadrupole splitting by 0.01 mm/s.", "By Löwdin's projections in the DFT code, Ir's d orbitals hold 8.14 electrons, and dxy + dx²−y² − (dxz + dyz)/2 − dz² is 0.00, with z along the axis of Vzz. These counts move charge from anions to cations, so they compare only between sites with like neighbours, and to about 0.03 electron. A positive imbalance makes Vzz more positive, but uneven p orbitals, which aren't counted, often outweigh it.", "The isomer shift is against Ir metal, from the density at the nucleus by a straight line that is fitted to the measured shifts of 7 sites. So few sites make the known error itself unsure, and five of them are complex ions, which we calculated in salts of our own choice."]}, "run_times": {"this_property": ["r²SCAN single point with electric field gradients (12 atoms, 882 k-points): 80 s on 4 vCPUs (Intel Xeon).", "r²SCAN single point with electric field gradients on a coarser k-mesh as a check (12 atoms, 450 k-points): 35 s on 4 vCPUs (Intel Xeon).", "r²SCAN single point (12 atoms, 450 k-points): 41 s on 4 vCPUs (AMD EPYC).", "Together these used 10 vCPU-minutes."]}}